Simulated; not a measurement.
{"formula": "CaCe2S2F4", "space_group": "I4/mmm", "property": "refractive index and optical absorption", "method": {"name": "r²SCAN by independent particles, moved to HSE06's gap, without excitons, local fields, phonons or spin–orbit coupling", "program": "dft", "known_error": "We have no test on magnets, and in our tests on 54 other crystals with direct gaps over 1.2 eV, it missed the refractive index measured below the gap by 3% on average."}, "notes": ["Spin–orbit coupling, which is left out, splits a partly filled f shell, and may change the gap and this spectrum markedly.", "The onsets share the error of HSE06's gap. We have no test on such magnets, and in our tests on 44 magnetic insulators of 3d metals HSE06 missed the measured gap by 0.7 eV on average.", "Coordinates of k are in the reciprocal axes of the conventional cell.", "The remaining notes are on the crystal's structure and ground state.", "r²SCAN leaves the 4f electron of trivalent Ce at the Fermi level, which can make an insulator a metal. A partly filled 4f shell has several states in r²SCAN, and a calculation can end in one that is up to 0.1 eV per atom above the lowest.", "Beside the open 4f shell of trivalent Ce, Eu or Yb, the gap in r²SCAN usually opens at the 4f levels, and was 4 to 8 times too narrow in our tests on five oxides.", "r²SCAN can choose the wrong magnetic order, or give one to a crystal that really has none."], "caution": "Some of these results are doubtful; see the notes after them.", "structure": {"cell": {"a": 3.951, "c": 19.407}, "sites": [["Ca", "2a", 0, 0, 0], ["Ce", "4e", 0, 0, 0.3478], ["S", "4e", 0, 0, 0.1961], ["F", "8g", 0, 0.5, 0.0681]], "relaxed_in": "r²SCAN", "starting_structure": "a calculated one, made by putting other elements into a structure from the Materials Project or the Crystallography Open Database and relaxing it with the learned potential PET-OMat"}, "values": {"refractive_index_at_long_wavelengths": 2.05, "electronic_permittivity": 4.2, "refractive_index_at_589_nm": 2.25, "refractive_index_at_589_nm_by_polarisation": {"across c": 2.37, "along c": 1.98}, "birefringence_at_long_wavelengths": 0.219, "birefringence_at_589_nm": 0.6, "abbe_number": null, "onset_of_direct_absorption_at_1_per_μm_eV": 2.19, "onset_above_band_gap_eV": 0.0, "onset_of_direct_absorption_at_10_per_μm_eV": 4.67, "direct_absorption_at_589_nm_per_μm": 0, "efficiency_of_an_ideal_solar_cell_0.5_μm_thick_by_direct_absorption_percent": 17.9}, "ground_state": {"method": "r²SCAN", "program": "dft", "energy_above_hull_meV_per_atom": 0, "magnetic_order": "ferromagnetic", "kind_of_order_is_decided_in_this_method": false}, "notes_on_the_results": {"notes": ["Every transition is moved up by 1.92 eV, which makes the least direct gap 2.19 eV, as in HSE06. That is also its band gap.", "The transition across r²SCAN's least direct gap, at the zone-boundary point k = (0, 0, 1), is weak: its Kane energy 2|p|²/m is 0.21 eV, as a mean over polarisations (0.32 across c and 0.00 along c). The first transition at that point whose mean Kane energy is 1 eV or more lies 2.65 eV higher.", "Some polarisation reaches 1 per μm at 2.19 eV, and at 2.86 eV all of them do, a spread of 0.67 eV. By axis, it is first reached at 2.19 eV across c and 2.86 eV along c.", "Up to 9 eV, the mean ε₂, smoothed by 0.1 eV, has peaks of 1.1 at 2.3 eV, 0.77 at 3.0 eV, 3.2 at 5.5 eV and 8.0 at 8.6 eV.", "The mean index doesn't rise from 656 nm to 486, where it is 2.15 and 2.04, so it has no Abbe number.", "Sunlight (AM1.5G) offers 10.8 mA/cm² above the band gap of 2.19 eV, of which a film 500 nm thick on a mirror, with no reflection at its front, absorbs 10.3. With only the radiative loss of a perfect absorber with that gap, a film's efficiency would be 17.9%. That is as uncertain as the absorption near the edge.", "The shift exceeds the gap that it corrects, so the strength of the absorption near the edge is uncertain. Where that absorption is strong, the index is uncertain too, even at long wavelengths. In a magnet one shift for all transitions is crude, and those within an ion's own shell, which colour many such crystals, are missing. Its magnetic order, with its orbitals, has less symmetry than the given structure, and so adds to any difference between polarisations. Domains, or warmth, would average that part out. r²SCAN misplaces the f levels of Ce, so the transitions from or to them are unreliable.", "The order of its spins splits polarisations that the given structure makes alike, so the spread of the onsets is unsure, and the birefringence may owe something to that order.", "The remaining notes are on the crystal's structure and ground state.", "The magnetic order is undecided, since the lowest states are too close to rank with confidence.", "The gap depends on the order: in r²SCAN and on the same k-points, another state, with opposed spins and no net moment, has a gap that is 0.12 eV wider.", "A distortion to a lower symmetry strains the crystal by up to 0.2%, which is averaged out in the structure that is given."]}, "run_times": {"this_property": ["HSE06 single point with band energies (9 atoms, 64 k-points, bands at 1 k-point, spin-polarised): 94 s on 16 vCPUs (Intel Xeon).", "r²SCAN single point with independent-particle optics, 2 runs (9 atoms, 256 k-points, spin-polarised): 49 s (1 k-point for the optics, 41 empty bands) and 5.9 min (61 empty bands, k·p interpolation between the k-points) on 4 vCPUs (AMD EPYC).", "Together these used 52 vCPU-minutes."]}}